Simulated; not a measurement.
{"formula": "MgFe2O4", "space_group": "Imma", "property": "relaxed structure and ground state", "method": {"name": "r²SCAN", "program": "dft", "in_general": "The crystal is relaxed with density functional theory in a plane-wave PAW code, using r²SCAN, a meta-GGA functional, with spin. DFT starts from a learned potential's guess (PET-MAD or PET-OMat) where that lies near the starting structure, and from the starting structure too where the guess goes far. A few collinear magnetic orders are tried wherever a moment survives, and the relaxation keeps the starting symmetry unless such an order lowers it. All this is at 0 K, for perfectly ordered crystals, without zero-point energy, spin–orbit coupling, a Hubbard U or long-range dispersion forces.", "caveats": ["The real crystal is a cubic spinel that is mostly inverse, with Mg and Fe mixed on the octahedral sites. This is an ordered model of the wholly inverse one, in Imma, whose a and b axes lie at 45° to the cube's."]}, "structure": {"cell": {"a": 5.892, "b": 5.925, "c": 8.328}, "sites": [["Mg", "4a", 0, 0, 0], ["Fe", "4c", 0.25, 0.25, 0.25], ["Fe", "4e", 0, 0.25, 0.6203], ["O", "8h", 0, 0.0125, 0.2493], ["O", "8i", 0.2415, 0.25, 0.0126]], "relaxed_in": "r²SCAN", "starting_structure": "a guess, made by putting its elements into the structure of NiFe2O4 from the Materials Project", "before_relaxation": {"space_group": "Imma", "cell": {"a": 5.936, "b": 5.939, "c": 8.341}, "sites": [["Mg", "4a", 0, 0, 0], ["Fe", "4c", 0.25, 0.25, 0.25], ["Fe", "4e", 0, 0.25, 0.6225], ["O", "8h", 0, 0.0135, 0.2477], ["O", "8i", 0.2404, 0.25, 0.0084]]}}, "values": {"volume_Å3_per_atom": 10.38, "density_g_per_cm3": 4.57, "formation_energy_eV_per_atom": -2.075, "cohesive_energy_eV_per_atom": 5.28, "band_gap_eV": 0.75, "least_direct_gap_eV": 1.24, "magnetic_order": "ferrimagnetic", "net_spin_moment_μB_per_formula_unit": 0.0, "largest_atomic_spin_moment_μB": 3.79}, "notes_on_the_results": {"notes": ["Relaxed MgFe₂O₄: space group Imma, 14 atoms in the primitive cell, 10.38 Å³ per atom, 4.57 g/cm³", "Neighbours: Mg has 6 O (4 at 2.06 and 2 at 2.08 Å) [MgO₆ octahedron, angles 86 to 94°]. Fe1 has 6 O (2 at 1.98 and 4 at 2.04 Å) [FeO₆ octahedron]. Fe2 has 4 O (2 at 1.88 and 2 at 1.90 Å) [FeO₄ tetrahedron]. O1 has 3 Fe (1 at 1.90 and 2 at 2.04 Å) and 1 Mg at 2.08 Å. O2 has 2 Fe at 1.88 and 1.98 Å and 2 Mg at 2.06 Å. The shortest Fe–Fe distance is 2.95 Å, Mg–Fe 2.95 Å and Mg–Mg 2.96 Å.", "Formation energy: −2.075 eV per atom, from hcp Mg (space group P6_3/mmc), ferromagnetic bcc Fe (space group Im-3m) and O₂ molecules.", "Magnetism: ferrimagnetic, with no net moment. Spins are parallel out to 2.95 Å, and opposed in all of the Fe1–Fe2 pairs at 3.42 Å and in all at 3.48 Å. The moments within atomic spheres, whose radii are about 0.4 of each atom's shortest bond and so grow with it, are Fe1 3.79, Fe2 −3.62, O1 0.05, O2 −0.05 μB.", "This is the lowest state found from 13 collinear starts. On the structure relaxed from parallel spins, rougher runs with fewer k-points give the states these energies in meV per Fe, by the share of pairs that are opposed: this order (none of Fe1–Fe1 at 2.98 Å, all of Fe1–Fe2 at 3.43 Å, all at 3.50 Å and none of Fe2–Fe2 at 3.57 Å), −293; none of Fe1–Fe1 at 2.98 Å, all of Fe1–Fe2 at 3.43 Å, half at 3.50 Å and half of Fe2–Fe2 at 3.57 Å, −221; none of Fe1–Fe1 at 2.98 Å, none of Fe1–Fe2 at 3.43 Å, all at 3.50 Å and all of Fe2–Fe2 at 3.57 Å, −194; all of Fe1–Fe1 at 2.98 Å, half of Fe1–Fe2 at 3.43 Å, half at 3.50 Å and none of Fe2–Fe2 at 3.57 Å, −170; parallel, 0. With each relaxed and with the full k-points, this state lies 316 meV per Fe below parallel spins. The list leaves out further states, from −168 up.", "Band gap (r²SCAN): 0.75 eV, from the top of the valence bands at Γ in the spin of the positive moments to the bottom of the conduction bands at Γ in the other. The least direct gap within one spin is 1.24 eV, at Γ."]}, "run_times": {"this_calculation": ["The learned potential PET-OMat, first guess at the structure, which DFT may not use (14 atoms): 10 s on 4 vCPUs (AMD EPYC).", "r²SCAN single point, 12 runs: from 5 s (14 atoms, 72 k-points, light settings) to 19 s (28 atoms, 36 k-points, spin-polarised, light settings) on 4 vCPUs, summing to 2.3 min.", "r²SCAN single point, 7 runs (spin-polarised): from 6 s (28 atoms, 64 k-points, light settings) to 16 s (14 atoms, 384 k-points) on 16 vCPUs, summing to 83 s.", "r²SCAN relaxation, 2 runs (14 atoms, 5×5×5 k-mesh, spin-polarised): 11 s (7 steps) and 19 s (5 steps) on 16 vCPUs (Intel Xeon).", "r²SCAN single point with band energies, 2 runs (14 atoms, 300 k-points, spin-polarised): 6 s (bands at 4 k-points) and 16 s (bands at 154 k-points) on 16 vCPUs.", "Together these used 46 vCPU-minutes."]}}